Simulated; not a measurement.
{"formula": "Sr3(PO4)2", "space_group": "R-3m", "property": "point defect", "of": {"defect": "C on O's site", "site": ["O", "6c", 0, 0, 0.3294]}, "method": {"name": "r²SCAN supercell at one k-point, searched from several starting structures in PBEsol, relaxed in VASP, given its energies by single points in our DFT code, corrected for its size, and set against HSE06's band edges", "program": "VASP 6.6.1 for the supercells' structures, with our DFT code for their energies, our DFT code for the band edges and the permittivity, and pydefect 0.10.1 for the correction", "known_error": "Twenty-four acceptors' levels were 0.26 eV from measured ones on average, and mostly too deep; formation energies were 0.5 eV off for Schottky and Frenkel pairs, nearly all in halides, and a like calculation of neutral oxygen vacancies was 0.8 eV off. All those tests but the oxygen vacancies' had VASP's energies for the supercells, and not our DFT code's. The cells weren't relaxed again in our DFT code, which would usually change the energies only slightly. A capture's relaxation and emission peak are more sensitive to that."}, "notes": ["The remaining notes are on the crystal's structure and ground state.", "The gap in r²SCAN is typically 20 to 30% too narrow, by our tests."], "structure": {"cell": {"a": 5.391, "c": 19.821}, "sites": [["Sr", "3a", 0, 0, 0], ["Sr", "6c", 0, 0, 0.2066], ["P", "6c", 0, 0, 0.4067], ["O", "6c", 0, 0, 0.3294], ["O", "18h", 0.156, 0.844, 0.5668]], "relaxed_in": "r²SCAN", "starting_structure": "a measured one from the Crystallography Open Database"}, "values": {"host_band_gap_eV": 7.44, "stable_charges": [4, 2, 1, 0, -1, -2], "further_charges_may_be_stable": true, "transition_levels": [{"charges": "+4/+2", "above_valence_band_eV": 2.07, "below_conduction_band_eV": 5.37}, {"charges": "+2/+1", "above_valence_band_eV": 2.13, "below_conduction_band_eV": 5.31}, {"charges": "+1/0", "above_valence_band_eV": 3.09, "below_conduction_band_eV": 4.35}, {"charges": "0/-1", "above_valence_band_eV": 4.17, "below_conduction_band_eV": 3.27}, {"charges": "-1/-2", "above_valence_band_eV": 4.73, "below_conduction_band_eV": 2.71}], "formation_energy_with_fermi_level_at_valence_band_top_eV": {"+4": null, "+3": null, "+2": null, "+1": null, "0": 3.94, "-1": 8.11, "-2": 12.84}, "formation_energy_with_fermi_level_in_mid_gap_eV": 3.94, "growth_for_these_energies": {"favours_the_defect": "most", "chemical_potentials_from_elements_at_0_K_eV": {"C": 0.0, "O": -4.31}, "in_equilibrium_with": ["elemental C", "solid SrO from the Materials Project", "solid SrP from the Materials Project"]}, "unpaired_electrons": {"+4": 0, "+2": null, "+1": null, "0": 2, "-1": 1, "-2": 0}}, "ground_state": {"method": "r²SCAN", "program": "our DFT code", "energy_above_hull_meV_per_atom": 0, "magnetic_order": "none"}, "notes_on_the_results": {"notes": ["Charges from +4 to −2 were calculated, in a supercell of 78 atoms whose images lie 10.6 Å apart. There, at one mean-value k-point, away from Γ, VASP relaxed 25 defect structures with PBEsol, and then, with r²SCAN, the best at each charge that the defect held. A relaxation stops, often at its first step in the second functional, once it is predicted to gain under 4 meV more in the first or 8 meV in the second, and that gain is counted. One that runs out of steps may have up to 50 meV left. The size correction (after Kumagai and Oba) uses a static permittivity of 8.3 to 19.8 by axis. Of two sites it is on the one that is lowest at a charge of −2, by 0.21 eV in PBEsol. Its other charges were started only there, and on another site its levels may differ.", "Aligned by the mean electrostatic potential, HSE06's valence-band top lies 0.83 eV below r²SCAN's, and its conduction-band bottom 0.17 eV above r²SCAN's, whose gap is 6.44 eV with the supercell's settings. Unless it is said below, a deep level stays put while those edges move, so its depth changes by that edge's shift.", "The formation energies and levels are from single points in our DFT code with r²SCAN, at the same k-point, on the structures that VASP relaxed: the perfect cell's and the defect's at charges of +4, +3, +2, +1, 0, −1 and −2. The elements' energies are our DFT code's too, as the chemical potentials are. The structures, the spins, the orbitals that decide which states count and the relaxation that follows a capture are VASP's. So are r²SCAN's own gap and band edges above, and the energy by which the perfect crystal traps a carrier, which therefore compares only roughly with the energies here.", "The level (+4/+2) takes more than one electron at once, but a charge between may be stable, so a negative U isn't shown.", "At a charge of −2, it has 1 P at 1.62 Å and 1 Sr at 2.44 Å, where O had 1 P at 1.53 Å and 1 Sr at 2.44 Å. At a charge of −1, with one unpaired electron and 70% of the atoms' spin on one C, it has 1 P at 1.67 Å and 1 Sr at 2.49 Å, where O had 1 P at 1.53 Å and 1 Sr at 2.44 Å. At a charge of 0, with two unpaired electrons and 73% of the atoms' spin on one C, it has 1 P at 1.73 Å and 1 Sr at 2.56 Å, where O had 1 P at 1.53 Å and 1 Sr at 2.44 Å. At a charge of +1, with one unpaired electron and 68% of the atoms' spin on one C, it has 1 O at 1.49 Å and 1 P at 1.77 Å, where O had 1 P at 1.53 Å, and lies 0.8 Å off the site, and one O atom has moved 0.8 Å towards the defect's site. At a charge of +2, it has 1 O at 1.33 Å, where O had 1 P at 1.53 Å (of which 1 P is now 1.82 Å away), and lies 0.8 Å off the site, and one O atom has moved 1.0 Å towards the defect's site.", "O₂ is taken as no richer than at 1000 K and 1 bar, and all else is at 0 K. With the Fermi level near enough to the valence-band top, or less than 1.02 eV below the conduction-band bottom, its energy is below zero, so it would form until it had pushed the Fermi level back.", "The size correction reaches 2.2 eV, so the energy at a charge of +4 is less sure. Its structure at a charge of +4 isn't described here, and may differ by bonds that are broken or made. No charge more positive than +4 was calculated, though it may reach one, so a level may be missing, and the formation energy too high. Each charge's spin was chosen at a k-point that splits degenerate levels, and in PBEsol unless another came close there, so a higher one may be the true one. Only the nearest neighbours are listed, so longer bonds may be left out. HSE06 often makes so wide a gap too narrow, by a few tenths of an eV or, in the widest, by over 2 eV, so levels may lie further from one edge or both than is given, and one just inside the true gap may be missed. The edges' error also passes into the formation energies of charged states, and of those with a shallow or localised carrier.", "At one or more charges, the potentials at the distant atoms, on which the correction for the supercell's size is aligned, disagree among themselves. So that correction is unusually uncertain there, and the values that it's likeliest to spoil aren't given.", "With two or more holes, this defect may have a lower structure than the search found, since the atoms around it can then bond or move in more ways than were tried. So the values that this is likeliest to change aren't given, and the others are for the structures that were found."]}, "run_times": {"this_property": ["Our DFT code, r²SCAN single point, 9 runs: from 6 s (13 atoms, 108 k-points) to 83 s (78 atoms, 1 k-point, spin-polarised, charged cell) on 4 vCPUs, summing to 8.5 min.", "Our DFT code, HSE06 single point with band energies (13 atoms, 36 k-points, bands at 3 k-points): 30 s on 16 vCPUs (AMD EPYC).", "Our DFT code, r²SCAN single point with band energies (13 atoms, 128 k-points, bands at 4 k-points): 10 s on 4 vCPUs (AMD EPYC).", "Our DFT code, r²SCAN DFPT Γ-point phonons, permittivity and Born charges with their ground state (13 atoms, 108 k-points, further k-points of its own for the field's response): 18 s on 16 vCPUs (AMD EPYC).", "pydefect, finite-size charge corrections, 28 runs: 2 to 5 s each on 4 vCPUs (AMD EPYC), summing to 83 s.", "Its runs, timed or not, include those on the perfect crystal, and any on an element, but not those behind its hull of competing phases."]}}